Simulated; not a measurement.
{"series": "Responses to fields and strains: Fluorite oxides with 6 Sb on cation sites and 3 anion vacancies, in a cell of 32 formula units, stress-free", "what_changes": "the host", "about": "These values are gathered from the members' own records, and the series may have further members that aren't given here. A pair of members is compared in the methods that have both. The methods disagree on it if two put it in opposite orders, each by more than any stated margin, and it's otherwise too close to tell if one is within that margin. Signs are counted likewise. A percentage is null where the mean size is within the margin. Agreement between methods doesn't show that they're right.", "quantities": [{"quantity": "the polar phase's mean static permittivity", "methods_and_checks": ["DFT, for one domain at 0 K, from structures that the learned potential PET-MAD proposed. Each functional has its own relaxations. Against measurements, the static permittivity of stress-free cells in r²SCAN+rVV10 had errors of −31 to +145% (8 values) in HfO2 and its alloys and −11 to +27% (6 values) in ZrO2 and its alloys."], "members": [{"member": "Hf0.5Zr0.5O2", "r²SCAN+rVV10": 25.1, "r²SCAN": 26.0, "PBEsol": 26.8, "LDA": 25.3, "HSE06": 25.8}, {"member": "HfO2", "r²SCAN+rVV10": 23.8, "r²SCAN": 24.6, "PBEsol": 25.6, "LDA": 24.1, "HSE06": 23.9}, {"member": "ZrO2", "r²SCAN+rVV10": 26.7, "r²SCAN": 27.6, "PBEsol": 28.5, "LDA": 26.7, "HSE06": 27.4}], "agreement": {"margin": 0.3, "all methods": {"on_each_member's_sign": {"agree": 3, "disagree": 0}, "on_each_pair's_order": {"agree": 3, "disagree": 0}}, "r²SCAN against r²SCAN+rVV10": {"on_each_member's_sign": {"agree": 3, "disagree": 0}, "on_each_pair's_order": {"agree": 3, "disagree": 0}, "mean_difference": 0.867, "mean_absolute_difference_as_percent_of_the_mean_size": 3.4, "mean_absolute_difference_in_changes_between_members_as_percent_of_their_mean_size": 3.4}, "PBEsol against r²SCAN+rVV10": {"on_each_member's_sign": {"agree": 3, "disagree": 0}, "on_each_pair's_order": {"agree": 3, "disagree": 0}, "mean_difference": 1.77, "mean_absolute_difference_as_percent_of_the_mean_size": 7.0, "mean_absolute_difference_in_changes_between_members_as_percent_of_their_mean_size": 3.4}, "LDA against r²SCAN+rVV10": {"on_each_member's_sign": {"agree": 3, "disagree": 0}, "on_each_pair's_order": {"agree": 3, "disagree": 0}, "mean_difference": 0.167, "mean_absolute_difference_as_percent_of_the_mean_size": 0.7, "mean_absolute_difference_in_changes_between_members_as_percent_of_their_mean_size": 10.3}, "HSE06 against r²SCAN+rVV10": {"on_each_member's_sign": {"agree": 3, "disagree": 0}, "on_each_pair's_order": {"agree": 3, "disagree": 0}, "mean_difference": 0.5, "mean_absolute_difference_as_percent_of_the_mean_size": 2.0, "mean_absolute_difference_in_changes_between_members_as_percent_of_their_mean_size": 20.7}}}, {"quantity": "the polar phase's e33, in C/m²", "methods_and_checks": ["DFT, for one domain at 0 K, from structures that the learned potential PET-MAD proposed. Each functional has its own relaxations. Signs are for an axis along the polarisation, as counted from the fluorite structure. This quantity wasn't checked against measurements in HfO2 or ZrO2."], "members": [{"member": "Hf0.5Zr0.5O2", "r²SCAN": -0.96, "PBEsol": -1.0, "LDA": -1.06, "HSE06": -1.18}, {"member": "HfO2", "r²SCAN": -1.07, "PBEsol": -1.18, "LDA": -1.08, "HSE06": -0.91}, {"member": "ZrO2", "r²SCAN": -0.85, "PBEsol": -0.95, "LDA": -1.05, "HSE06": -1.11}]}, {"quantity": "the polar phase's d33 with its plane clamped, in pm/V", "methods_and_checks": ["DFT, for one domain at 0 K, from structures that the learned potential PET-MAD proposed. Each functional has its own relaxations. Signs are for an axis along the polarisation, as counted from the fluorite structure. This quantity wasn't checked against measurements in HfO2 or ZrO2."], "members": [{"member": "Hf0.5Zr0.5O2", "note": "Its own record lists a doubt. The polar phase's softest strain has a modulus of 59 GPa in r²SCAN+rVV10, 49 GPa in r²SCAN, 54 GPa in PBEsol, 64 GPa in LDA and 32 GPa in HSE06, so the constants d that involve it are uncertain.", "r²SCAN": -3.67, "PBEsol": -3.65, "LDA": -3.52, "HSE06": -5.81}, {"member": "HfO2", "r²SCAN": -4.26, "PBEsol": -4.95, "LDA": -3.53, "HSE06": -3.1}, {"member": "ZrO2", "note": "Its own record lists a doubt. The polar phase's softest strain has a modulus of 57 GPa in r²SCAN+rVV10, 48 GPa in r²SCAN, 52 GPa in PBEsol, 63 GPa in LDA and 25 GPa in HSE06, so the constants d that involve it are uncertain.", "r²SCAN": -3.28, "PBEsol": -3.48, "LDA": -3.51, "HSE06": -6.54}]}, {"quantity": "the tetragonal phase's mean static permittivity", "methods_and_checks": ["DFT, for one domain at 0 K, from structures that the learned potential PET-MAD proposed. Each functional has its own relaxations. Against measurements, the static permittivity of stress-free cells in r²SCAN+rVV10 had errors of −31 to +145% (8 values) in HfO2 and its alloys and −11 to +27% (6 values) in ZrO2 and its alloys."], "members": [{"member": "Hf0.5Zr0.5O2", "note": "In every method the tetragonal cell has distorted with the cell's own period, and only 55 to 62% of the Hf and Zr that could have eight bonds keep them. That can halve its permittivity. In r²SCAN+rVV10 the tetragonal cell would deform if it were wholly free, so its permittivity is only that of a held cell. The other methods weren't tested for that.", "LDA": 45.0}, {"member": "HfO2", "note": "In every method the tetragonal cell has distorted with the cell's own period, and only 43 to 49% of the Hf and Zr that could have eight bonds keep them. That can halve its permittivity.", "r²SCAN+rVV10": 28.7, "r²SCAN": 29.0, "PBEsol": 30.5, "LDA": 29.5, "HSE06": 27.0}, {"member": "ZrO2", "note": "In every method the tetragonal cell has distorted with the cell's own period, and only 49 to 68% of the Hf and Zr that could have eight bonds keep them. That can halve its permittivity.", "r²SCAN+rVV10": 33.2, "r²SCAN": 32.9, "PBEsol": 35.1, "LDA": 35.3, "HSE06": 30.5}]}, {"quantity": "the monoclinic phase's mean static permittivity", "methods_and_checks": ["DFT, for one domain at 0 K, from structures that the learned potential PET-MAD proposed. Each functional has its own relaxations. Against measurements, the static permittivity of stress-free cells in r²SCAN+rVV10 had errors of −31 to +145% (8 values) in HfO2 and its alloys and −11 to +27% (6 values) in ZrO2 and its alloys."], "members": [{"member": "Hf0.5Zr0.5O2", "r²SCAN+rVV10": 21.8, "r²SCAN": 22.4, "PBEsol": 22.7, "LDA": 21.3, "HSE06": 21.6}, {"member": "HfO2", "r²SCAN+rVV10": 20.6, "r²SCAN": 21.1, "PBEsol": 21.7, "LDA": 20.4, "HSE06": 20.2}, {"member": "ZrO2", "r²SCAN+rVV10": 23.0, "r²SCAN": 23.6, "PBEsol": 23.9, "LDA": 22.3, "HSE06": 22.9}], "agreement": {"margin": 0.2, "all methods": {"on_each_member's_sign": {"agree": 3, "disagree": 0}, "on_each_pair's_order": {"agree": 3, "disagree": 0}}, "r²SCAN against r²SCAN+rVV10": {"on_each_member's_sign": {"agree": 3, "disagree": 0}, "on_each_pair's_order": {"agree": 3, "disagree": 0}, "mean_difference": 0.567, "mean_absolute_difference_as_percent_of_the_mean_size": 2.6, "mean_absolute_difference_in_changes_between_members_as_percent_of_their_mean_size": 4.2}, "PBEsol against r²SCAN+rVV10": {"on_each_member's_sign": {"agree": 3, "disagree": 0}, "on_each_pair's_order": {"agree": 3, "disagree": 0}, "mean_difference": 0.967, "mean_absolute_difference_as_percent_of_the_mean_size": 4.4, "mean_absolute_difference_in_changes_between_members_as_percent_of_their_mean_size": 8.3}, "LDA against r²SCAN+rVV10": {"on_each_member's_sign": {"agree": 3, "disagree": 0}, "on_each_pair's_order": {"agree": 3, "disagree": 0}, "mean_difference": -0.467, "mean_absolute_difference_as_percent_of_the_mean_size": 2.1, "mean_absolute_difference_in_changes_between_members_as_percent_of_their_mean_size": 20.8}, "HSE06 against r²SCAN+rVV10": {"on_each_member's_sign": {"agree": 3, "disagree": 0}, "on_each_pair's_order": {"agree": 3, "disagree": 0}, "mean_difference": -0.233, "mean_absolute_difference_as_percent_of_the_mean_size": 1.1, "mean_absolute_difference_in_changes_between_members_as_percent_of_their_mean_size": 12.5}}}]}